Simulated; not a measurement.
{"formula": "Ba2Ni2ClF7", "space_group": "P2_1/m", "property": "refractive index and optical absorption", "method": {"name": "r²SCAN+U by independent particles, moved to HSE06's gap, without excitons, local fields, phonons or spin–orbit coupling", "program": "dft", "known_error": "We have no test on magnets, and in our tests on 54 other crystals with direct gaps over 1.2 eV, it missed the refractive index measured below the gap by 3% on average."}, "notes": ["In a magnet one shift for all transitions is crude, and those within an ion's own shell, which colour many such crystals, are missing.", "The onsets share the error of HSE06's gap. In our tests on 44 magnetic insulators of 3d metals, HSE06 missed the measured gap, mostly an edge of absorption, by 0.7 eV on average, and was usually too wide.", "Coordinates of k are in the reciprocal axes of the conventional cell.", "The remaining notes are on the crystal's structure and ground state.", "In our tests on five chlorides and bromides, the gap in r²SCAN with a U was up to 1.5 eV too narrow. We have tested no fluoride, whose gap may be several eV too narrow.", "r²SCAN+U can choose the wrong magnetic order, or give one to a crystal that really has none."], "values": {"refractive_index_at_long_wavelengths": 1.62, "electronic_permittivity": 2.61, "refractive_index_at_589_nm": 1.63, "refractive_index_at_589_nm_by_polarisation": {"perpendicular to the bc plane": 1.61, "along b": 1.62, "along c": 1.66}, "birefringence_at_long_wavelengths": 0.046, "birefringence_at_589_nm": 0.051, "abbe_number": 62, "onset_of_direct_absorption_at_1_per_μm_eV": 6.02, "onset_above_band_gap_eV": 0.21, "onset_of_direct_absorption_at_10_per_μm_eV": 6.28, "direct_absorption_at_589_nm_per_μm": 0, "efficiency_of_an_ideal_solar_cell_0.5_μm_thick_by_direct_absorption_percent": 0.0}, "structure": {"cell": {"a": 7.619, "b": 5.788, "c": 8.814, "beta": 106.7}, "sites": [["Ba", "2e", 0.169, 0.25, 0.4113], ["Ba", "2e", 0.2065, 0.25, 0.9284], ["Ni", "2e", 0.6737, 0.25, 0.2665], ["Ni", "2e", 0.685, 0.25, 0.826], ["Cl", "2e", 0.6213, 0.25, 0.5321], ["F", "2e", 0.7464, 0.25, 0.0644], ["F", "4f", 0.127, 0.5094, 0.1579], ["F", "4f", 0.1398, 0.5037, 0.6558], ["F", "4f", 0.4938, 0.4978, 0.1738]], "relaxed_in": "r²SCAN+U (U = 2.4 eV on Ni)", "starting_structure": "a measured one from the Crystallography Open Database"}, "ground_state": {"method": "r²SCAN+U", "program": "dft", "energy_above_hull_meV_per_atom": 0, "magnetic_order": "ferrimagnetic"}, "notes_on_the_results": {"notes": ["Every transition is moved up by 1.10 eV, which makes the least direct gap 5.84 eV, as in HSE06. The band gap in HSE06 is 5.80 eV, and without a phonon or the flip of a spin nothing is absorbed between the two.", "The transition across r²SCAN+U's least direct gap, at the zone-boundary point k = (0.5, 0, 0), is forbidden or nearly so: its Kane energy 2|p|²/m is under 0.01 eV. The first transition at that point whose mean Kane energy is 1 eV or more lies 1.76 eV higher.", "Some polarisation reaches 1 per μm at 5.97 eV, and at 6.09 eV all of them do, a spread of 0.12 eV. The first polarisation lies along b and the last along a, 90° apart.", "Up to 13 eV, the mean ε₂, smoothed, has peaks of 1.2 at 6.5 eV and 3.0 at 11.6 eV.", "The remaining notes are on the crystal's structure and ground state.", "Its opposed Ni moments are equal, as in an antiferromagnet, and it counts as ferrimagnetic only because no symmetry relates their sites."]}, "run_times": {"this_property": ["HSE06 single point with band energies (24 atoms, 18 k-points, bands at 7 k-points, spin-polarised): 1.7 min on 16 vCPUs (AMD EPYC).", "r²SCAN+U single point with independent-particle optics, 2 runs (24 atoms, 120 k-points, spin-polarised): 1.8 min (1 k-point for the optics, 88 empty bands) and 37 min (117 empty bands) on 16 vCPUs (AMD EPYC).", "Together these used 11 vCPU-hours."]}}